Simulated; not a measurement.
{"material": "amorphous Ga₃₉Al₃₁Zn₃₀ oxide", "family": "amorphous oxide semiconductors", "design": {"base": "Zn", "second": "Ga", "second_percent": 39, "third": "Al", "third_percent": 31, "fourth": null, "fourth_percent": 0}, "nominal_atomic_percent": {"Al": 13.19, "Ga": 16.6, "O": 57.45, "Zn": 12.77}, "method": "One cell of this glass, which learned potentials quenched from the melt and DFT then relaxed. One cell's values scatter about the glass's. Springs kept the hot anions from pairing. So fast a quench leaves more disorder than a real glass has, and the composition may really crystallise or unmix. VASP then calculated the cells in r²SCAN+rVV10 at one k-point, without spin. A cell counts as relaxed if no force is over 0.15 eV/Å. A learned potential proposes how the ions follow a strain or a field, and directions in which it slides are pinned. That can leave one cell's modulus a fifth too high. The moduli are Voigt's averages, an upper bound. Neighbours are counted within 1.32 times the cation's usual distance to its three nearest anions, and their means are over the cations. The mean bond length averages each kind of bond's median. The formation energy is from the elements' crystals and molecules, whose runs had their own cutoff and k-meshes, with no correction. The electrons' responses are plain r²SCAN's. The spectrum is of independent electrons on a finer mesh, with the empty bands raised by HSE06's shift. Tauc's line is fitted where α is 30,000 to 200,000 per cm, and no gap is given where it ends well below the cells' lowest transitions. The index is at 633 nm, from ε∞ in a finite field, with that spectrum's dispersion.", "check_against_measurements": {"summary": "Against measurements on dense films and bulk glasses of oxides and oxynitrides, this method's mean error, and its root-mean-square error in a change, were: density 1% low and 5% (45 cases); Young's modulus 18% low and 21% (29 cases); index 1% high and 3% (34 cases); dielectric constant κ 3% low and 37% (76 cases); Tauc gap 13% low and 23% (31 cases, and 1 with no value). Over amorphous materials of all sorts, they were 1% high and 2% for 50 bond lengths, and 1% high and 13% for 53 coordination numbers. No formation energy or thermal conductivity was compared.", "properties": {"density": {"bar": "met", "least_change_taken_as_resolved": "12%"}, "Young's modulus": {"bar": "missed, with an error in a change of 21% (23% among films), against a bar of 11% and 64% for predicting no change", "least_change_taken_as_resolved": "26%"}, "refractive index": {"bar": "missed, with an error in a change of 4.1% among films, against a bar of 3.5% and 19% for predicting no change", "least_change_taken_as_resolved": "7%"}, "dielectric constant κ": {"bar": "missed, with an error in a change of 37% (45% among films), against a bar of 15% and 90% for predicting no change", "least_change_taken_as_resolved": "57%"}, "mean bond length": {"bar": "missed, with an error in a change of 2.7% among films, against a bar of 2% and 22% for predicting no change", "least_change_taken_as_resolved": "4%"}, "mean coordination number": {"bar": "missed, with an error in a change of 13% (15% among films), against a bar of 10% and 69% for predicting no change", "least_change_taken_as_resolved": "17%"}}}, "atoms_in_the_cell": {"Al": 13, "Ga": 17, "O": 58, "Zn": 13}, "density_g_per_cm3": 4.707, "youngs_modulus_gpa": 103.823, "mean_coordination": 4.372, "mean_bond_length_angstrom": 1.888, "formation_energy_ev_per_atom": -2.274, "static_dielectric_constant": 11.232, "refractive_index": 1.85, "bulk_modulus_gpa": 79.72, "shear_modulus_gpa": 40.463, "electronic_dielectric_constant": 3.329, "hse06_gap_between_levels_at_gamma_ev": 3.387, "failures": [], "structure_from_the_learned_potential": {"cubic_cell_side_angstrom": 10.58, "positions_angstrom": {"Al": [[7.501, 8.303, 9.734], [5.286, 2.667, 7.629], [9.003, 1.814, 5.216], [4.384, 5.484, 3.582], [6.042, 2.947, 2.716], [9.407, 6.235, 8.623], [0.5, 0.881, 7.201], [0.116, 8.664, 10.526], [10.528, 8.145, 3.209], [6.461, 0.07, 4.419], [8.987, 9.431, 5.75], [5.245, 8.047, 3.336], [1.084, 3.21, 1.747]], "Ga": [[10.295, 0.432, 2.285], [2.478, 9.092, 3.907], [1.504, 1.273, 4.285], [7.701, 9.328, 1.707], [6.112, 8.912, 7.013], [2.576, 3.507, 9.179], [4.801, 1.598, 0.016], [2.63, 10.215, 9.18], [6.785, 4.395, 5.377], [8.686, 6.796, 5.74], [0.209, 3.984, 6.972], [1.608, 5.903, 5.043], [6.202, 5.798, 7.987], [7.757, 6.55, 2.589], [3.702, 7.451, 6.267], [0.282, 1.419, 10.291], [3.635, 0.201, 6.177]], "O": [[0.272, 4.658, 2.317], [0.756, 9.813, 3.356], [6.961, 9.447, 8.507], [6.436, 8.585, 0.556], [8.295, 5.792, 4.175], [6.435, 9.321, 3.256], [7.619, 8.352, 6.048], [3.741, 8.632, 2.598], [10.277, 1.534, 4.059], [5.879, 1.484, 3.637], [9.101, 1.633, 9.647], [10.277, 2.115, 1.452], [0.479, 10.357, 0.614], [3.165, 0.292, 4.105], [4.356, 1.961, 6.315], [8.945, 8.928, 10.448], [0.609, 7.761, 1.494], [8.464, 0.318, 2.16], [6.507, 1.018, 0.092], [4.679, 2.638, 1.558], [2.889, 5.228, 9.5], [3.451, 7.552, 0.024], [0.024, 6.746, 9.811], [4.231, 2.562, 9.09], [9.871, 8.168, 4.888], [3.061, 4.834, 4.68], [5.633, 4.237, 3.911], [1.909, 3.557, 7.434], [8.084, 0.302, 5.217], [4.545, 7.027, 4.645], [8.128, 3.232, 4.799], [5.789, 5.055, 9.665], [1.516, 7.285, 3.803], [1.37, 8.787, 9.087], [2.718, 8.988, 5.773], [0.17, 4.779, 5.333], [3.89, 10.106, 7.899], [5.395, 9.985, 5.692], [10.225, 9.98, 6.865], [5.399, 4.304, 6.881], [5.934, 6.613, 2.605], [8.804, 8.099, 2.58], [7.725, 6.756, 8.922], [8.394, 5.901, 1.018], [9.927, 6.954, 7.137], [2.085, 2.399, 2.946], [1.804, 1.082, 6.071], [5.156, 7.337, 7.421], [1.285, 0.949, 8.762], [7.524, 5.54, 6.615], [3.637, 0.121, 0.122], [9.914, 2.208, 6.764], [3.556, 5.516, 2.031], [9.662, 4.481, 8.357], [7.39, 3.419, 1.734], [6.923, 2.129, 7.846], [1.564, 2.899, 0.026], [2.106, 6.649, 6.729]], "Zn": [[7.396, 0.619, 9.031], [4.276, 5.699, 0.201], [10.322, 5.956, 1.001], [8.538, 2.958, 8.324], [0.812, 8.292, 7.027], [3.876, 1.456, 2.809], [2.072, 6.9, 9.287], [4.539, 9.015, 0.563], [3.328, 3.531, 5.999], [2.501, 7.128, 1.766], [9.553, 4.311, 3.737], [7.085, 4.723, 0.368], [8.149, 1.842, 0.918]]}}, "structure_relaxed_by_dft": {"cubic_cell_side_angstrom": 10.534, "positions_angstrom": {"Al": [[7.465, 8.275, 9.694], [5.275, 2.653, 7.57], [8.945, 1.789, 5.209], [4.336, 5.435, 3.519], [6.042, 2.928, 2.721], [9.375, 6.216, 8.615], [0.489, 0.889, 7.195], [0.129, 8.653, 10.477], [10.48, 8.133, 3.205], [6.435, 0.04, 4.385], [8.92, 9.36, 5.77], [5.219, 7.985, 3.315], [1.116, 3.246, 1.751]], "Ga": [[10.255, 0.474, 2.295], [2.471, 9.042, 3.902], [1.505, 1.245, 4.277], [7.693, 9.295, 1.679], [6.044, 8.871, 7.001], [2.573, 3.496, 9.102], [4.805, 1.625, 0.015], [2.649, 10.188, 9.153], [6.76, 4.4, 5.329], [8.664, 6.724, 5.736], [0.195, 3.985, 6.931], [1.552, 5.852, 4.989], [6.176, 5.747, 7.965], [7.687, 6.518, 2.569], [3.674, 7.352, 6.239], [0.304, 1.456, 10.258], [3.625, 0.198, 6.149]], "O": [[0.287, 4.678, 2.348], [0.753, 9.796, 3.369], [6.953, 9.418, 8.462], [6.401, 8.538, 0.552], [8.155, 5.733, 4.178], [6.423, 9.238, 3.237], [7.562, 8.269, 6.044], [3.727, 8.582, 2.58], [10.228, 1.563, 4.052], [5.842, 1.436, 3.579], [9.078, 1.654, 9.594], [10.241, 2.163, 1.458], [0.487, 10.339, 0.626], [3.173, 0.275, 4.099], [4.356, 1.948, 6.253], [8.902, 8.92, 10.421], [0.608, 7.774, 1.495], [8.424, 0.338, 2.178], [6.511, 1.031, 0.098], [4.69, 2.682, 1.544], [2.914, 5.224, 9.379], [3.452, 7.528, 0.001], [0.038, 6.755, 9.787], [4.218, 2.536, 9.018], [9.826, 8.126, 4.883], [3.011, 4.797, 4.614], [5.571, 4.198, 3.894], [1.899, 3.527, 7.358], [8.038, 0.273, 5.203], [4.529, 6.959, 4.617], [8.042, 3.169, 4.741], [5.771, 4.971, 9.634], [1.501, 7.263, 3.782], [1.369, 8.782, 9.041], [2.681, 8.916, 5.784], [0.065, 4.791, 5.292], [3.93, 10.052, 7.876], [5.356, 9.911, 5.639], [10.148, 9.948, 6.874], [5.336, 4.299, 6.833], [5.851, 6.538, 2.545], [8.769, 8.045, 2.579], [7.69, 6.723, 8.909], [8.372, 5.87, 1.01], [9.897, 6.94, 7.135], [2.088, 2.37, 2.925], [1.794, 1.039, 6.066], [5.119, 7.276, 7.413], [1.318, 0.986, 8.73], [7.543, 5.438, 6.648], [3.625, 0.157, 0.16], [9.857, 2.209, 6.737], [3.47, 5.459, 1.984], [9.661, 4.471, 8.377], [7.425, 3.429, 1.8], [6.912, 2.121, 7.787], [1.583, 2.938, 0.035], [2.074, 6.558, 6.699]], "Zn": [[7.419, 0.62, 8.991], [4.259, 5.657, 0.187], [10.294, 5.955, 1.013], [8.484, 3.0, 8.291], [0.833, 8.27, 6.955], [3.873, 1.459, 2.791], [2.074, 6.886, 9.204], [4.516, 8.996, 0.585], [3.347, 3.546, 5.963], [2.472, 7.106, 1.722], [9.43, 4.236, 3.656], [7.068, 4.681, 0.382], [8.141, 1.862, 0.919]]}}, "run_times": ["melt and quench on the learned potential PET-MAD-S 1.6 (with VASP's single points, to correct its pressure), 6 runs (99 to 101 atoms): 2,404 to 3,872 s each on 16 vCPUs (AMD EPYC, Intel Xeon).", "r²SCAN+rVV10 relaxation in VASP, 6 runs (99 to 101 atoms): 708 to 3,380 s each on 16 vCPUs (AMD EPYC).", "r²SCAN response to a field in VASP, 4 runs (101 atoms): 1,036 to 2,082 s each on 16 vCPUs (AMD EPYC, Intel Xeon).", "r²SCAN+rVV10 force constants in VASP, 4 runs (101 atoms): 1,312 to 2,398 s each on 16 vCPUs (AMD EPYC, Intel Xeon).", "r²SCAN+rVV10 elastic constants in VASP, 6 runs (99 to 101 atoms): 1,374 to 2,716 s each on 16 vCPUs (AMD EPYC, Intel Xeon).", "HSE06 levels in VASP, 4 runs (101 atoms): 216 to 400 s each on 16 vCPUs (AMD EPYC, Intel Xeon).", "r²SCAN optical spectrum in VASP, 4 runs (101 atoms): 1,554 to 2,169 s each on 16 vCPUs (AMD EPYC, Intel Xeon)."]}